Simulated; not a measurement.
{"formula": "TlCuOsBr6", "space_group": "P312", "property": "magnetic ground state among collinear orders", "method": {"name": "r²SCAN+rVV10", "program": "dft", "known_error": "On oxides and halides that come out as metals without a U in our tests, it told rightly whether a magnet has a net moment or is an antiferromagnet in 25 of 44, and gave moments to 32 of 38 that have no magnetic order. Its competing phases and elements may have used any of our builds. Put on one zero, their energies agreed within 0.13 meV per atom in nine of ten, but about one magnetic run in fifty ended in another state."}, "notes": ["The moments are spins alone, and a site's is that within a sphere whose radius is about 0.4 of its atom's shortest bond. That holds only a third to three quarters of a 4d or 5d ion's spin.", "The values with spin–orbit coupling rest on a further run, with no atom moved and the spins started along c. All the others leave it out.", "r²SCAN binds monovalent Cu in halides too weakly against divalent Cu and the metal, by 0.3 to 0.5 eV for each Cu atom in our tests against measurement. So it makes the real CuCl, CuBr and CuI unstable, and halides with less Cu too stable.", "Without a U, r²SCAN+rVV10 can turn an insulating oxide or halide with moments into a metal.", "The magnetic orders were compared without spin–orbit coupling, which is strong on Os, and can change which is lowest.", "r²SCAN+rVV10 can give a metal moments that are too large, or that the real one lacks, and can choose the wrong order."], "caution": "Some of these results are doubtful; see the notes after them.", "values": {"magnetic_order": "ferromagnetic", "kind_of_order_is_decided_in_this_method": true, "net_moment_μB_per_formula_unit": 2.0, "magnetisation_T": 0.087, "site_moments_μB": {"Cu": 0.3, "Os": 0.95, "Br": 0.06}, "spin_polarisation_at_fermi_level_percent": -100, "whole_band_gap_of_the_insulating_spin_eV": 1.87, "with_spin_orbit": {"sizes_of_spin_moments_μB": {"Cu": 0.3, "Os": 0.84}, "net_spin_moment_μB_per_formula_unit": 1.84}, "without_it_on_the_same_k_points": {"sizes_of_spin_moments_μB": {"Cu": 0.3, "Os": 0.95}, "net_spin_moment_μB_per_formula_unit": 2.0}, "list_of_orders": [{"order": "parallel spins", "energy_meV_per_magnetic_atom": 0}, {"order": "spins opposed in none of the Os–Os pairs at 6.60 Å and all at 7.08 Å", "energy_meV_per_magnetic_atom": 13.6}, {"order": "spins opposed in 2/3 of the Os–Os pairs at 6.60 Å and none at 7.08 Å", "energy_meV_per_magnetic_atom": 40}, {"order": "spins opposed in 2/3 of the Os–Os pairs at 6.60 Å and all at 7.08 Å", "energy_meV_per_magnetic_atom": 46}]}, "structure": {"cell": {"a": 6.602, "c": 7.085}, "sites": [["Tl", "1a", 0, 0, 0], ["Cu", "1d", "1/3", "2/3", 0.5], ["Os", "1f", "2/3", "1/3", 0.5], ["Br", "6l", 0.3714, 0.0121, 0.7014]], "relaxed_in": "r²SCAN+rVV10", "starting_structure": "a calculated one from the Alexandria database"}, "ground_state": {"method": "r²SCAN+rVV10", "program": "dft", "energy_above_hull_meV_per_atom": 98}, "notes_on_the_results": {"notes": ["By their coarse meshes of k-points, the list's energies can be several meV off.", "The polarisation is averaged over about 0.1 eV, and is negative since it favours the minority spin.", "This is the lowest state found from 13 collinear starts. The list's distances and energies, per Os, are from rougher runs with fewer k-points, on the structure relaxed from parallel spins. With the two compared states relaxed and with the full k-points, the best other state lies 14.4 meV per Os higher. The list leaves out the state without moments, which lies at +262.", "The Os ions lie on a symmetry axis and, by a rough count from the net moment, may have their d level partly filled. Uniform strains that split it led to no clearly lower state, but no run started from a Jahn–Teller distortion that alternates from ion to ion. So r²SCAN+rVV10 could have missed a gap that needs such a distortion, or an order of the orbitals or charges.", "It is a half-metal, with its gap in the majority spin.", "Spin–orbit coupling takes the ground state's density of states at the Fermi level from 0.35 to 0.50 per eV per atom. So large a change may come from a sharp peak, and is then unreliable."]}}